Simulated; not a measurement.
{"material": "amorphous Si₆₅Al₃₀Y₅ oxynitride with 55% N", "family": "silicate glasses and oxynitrides", "design": {"base": "Si", "second": "Y", "second_percent": 5, "third": "Al", "third_percent": 30, "fourth": null, "fourth_percent": 0, "nitrogen": 55}, "nominal_atomic_percent": {"Al": 12.34, "N": 32.38, "O": 26.49, "Si": 26.73, "Y": 2.06}, "method": "The learned potential PET-MAD-S 1.6 cooled 6 melts of about 100 atoms (starting temperature 3700 to 4200 K) at 82 to 93 K/ps, with its pressure corrected to DFT's, to 45% of their starting temperature, and then to 300 K in a few ps. r²SCAN+rVV10 then relaxed each glass's atoms and volume at 0 K. Springs kept the hot anions from pairing. So fast a quench leaves more disorder than a real glass has, and the composition may really crystallise or unmix. VASP then calculated the cells in r²SCAN+rVV10 at one k-point, without spin. A learned potential proposes how the ions follow a strain or a field, and directions in which it slides are pinned. That can leave one cell's modulus a fifth too high. The moduli are Voigt's averages, an upper bound. Neighbours are counted within 1.32 times the cation's usual distance to its three nearest anions, and their means are over the cations. The mean bond length averages each kind of bond's median. The formation energy is from the elements' crystals and molecules, with no correction. The electrons' responses are plain r²SCAN's. The spectrum is of independent electrons on a finer mesh, with the empty bands raised by HSE06's shift. Tauc's line is fitted where α is 30,000 to 200,000 per cm, and no gap is given where it ends well below the cells' lowest transitions. The index is at 633 nm, from ε∞ in a finite field, with that spectrum's dispersion.", "check_against_measurements": {"summary": "Against measurements on dense films and bulk glasses of oxides and oxynitrides, this method's mean error, and its root-mean-square error in a change, were: density 1% low and 5% (45 cases); Young's modulus 18% low and 21% (29 cases); index 1% high and 3% (34 cases); dielectric constant κ 3% low and 37% (76 cases); Tauc gap 13% low and 23% (31 cases, and 1 with no value). Over amorphous materials of all sorts, they were 1% high and 2% for 50 bond lengths, and 1% high and 13% for 53 coordination numbers. No formation energy or thermal conductivity was compared.", "properties": {"density": {"bar": "met", "least_change_taken_as_resolved": "12%"}, "Young's modulus": {"bar": "missed, with an error in a change of 21% (23% among films), against a bar of 11% and 64% for predicting no change", "least_change_taken_as_resolved": "26%"}, "refractive index": {"bar": "missed, with an error in a change of 4.1% among films, against a bar of 3.5% and 19% for predicting no change", "least_change_taken_as_resolved": "7%"}, "dielectric constant κ": {"bar": "missed, with an error in a change of 37% (45% among films), against a bar of 15% and 90% for predicting no change", "least_change_taken_as_resolved": "57%"}, "Tauc gap": {"bar": "missed, with an error in a change of 23%, against a bar of 9% and 39% for predicting no change", "least_change_taken_as_resolved": "26%"}, "mean bond length": {"bar": "missed, with an error in a change of 2.7% among films, against a bar of 2% and 22% for predicting no change", "least_change_taken_as_resolved": "4%"}, "mean coordination number": {"bar": "missed, with an error in a change of 13% (15% among films), against a bar of 10% and 69% for predicting no change", "least_change_taken_as_resolved": "17%"}}}, "density_g_per_cm3": {"mean": 3.019, "standard_error": 0.027, "cells": 6}, "youngs_modulus_gpa": {"mean": 162.939, "standard_error": 3.735, "cells": 6}, "refractive_index": {"mean": 1.852, "standard_error": 0.01, "cells": 4}, "static_dielectric_constant": {"mean": 8.339, "standard_error": 0.368, "cells": 4}, "tauc_gap_ev": {"mean": 4.806, "standard_error": 0.045, "cells": 4}, "mean_coordination": {"mean": 4.169, "standard_error": 0.011, "cells": 6}, "mean_bond_length_angstrom": {"mean": 1.802, "standard_error": 0.003, "cells": 6}, "formation_energy_ev_per_atom": {"mean": -1.959, "standard_error": 0.013, "cells": 6}, "neighbours": {"Al": {"N": {"number": 2.347, "median_distance_angstrom": 1.872}, "O": {"number": 1.787, "median_distance_angstrom": 1.825}}, "N": {"Al": {"number": 0.903, "median_distance_angstrom": 1.872}, "Si": {"number": 2.123, "median_distance_angstrom": 1.72}, "Y": {"number": 0.205, "median_distance_angstrom": 2.44}}, "O": {"Al": {"number": 0.838, "median_distance_angstrom": 1.825}, "Si": {"number": 1.425, "median_distance_angstrom": 1.653}, "Y": {"number": 0.262, "median_distance_angstrom": 2.44}}, "Si": {"N": {"number": 2.571, "median_distance_angstrom": 1.72}, "O": {"number": 1.416, "median_distance_angstrom": 1.653}}, "Y": {"N": {"number": 3.333, "median_distance_angstrom": 2.44}, "O": {"number": 3.5, "median_distance_angstrom": 2.44}}}, "spectrum": {"note": "Near and below the gap it includes the defect states that so fast a quench leaves.", "photon_energy_ev": [3.8, 4.3, 4.8, 5.3, 5.8, 6.3, 6.8, 7.3, 7.8], "epsilon_2": [0.0, 0.006, 0.033, 0.149, 0.323, 0.657, 1.025, 1.484, 2.138]}, "notes_on_the_results": {"remarks": ["HSE06's highest filled and lowest empty levels at Γ, which may be a defect's, lie 4.32, 4.45, 4.26, 4.60 eV apart in the cells. It puts the six levels on each side of the gap 0.97 eV further apart, on average, than r²SCAN does.", "Tauc's line is fitted to the cells' mean r²SCAN spectrum of independent electrons, raised by that much, where α is 30,000 to 200,000 cm⁻¹. α first reaches 10,000 cm⁻¹ at 5.05 eV and 100,000 cm⁻¹ at 6.35 eV.", "The cells' own indices are 1.870, 1.865, 1.845, 1.827, and those cells' mean density is 3.022 g/cm³."]}, "run_times": ["melt and quench on the learned potential PET-MAD-S 1.6, 6 runs (97 to 102 atoms): 6,736 to 10,661 s each on 4 vCPUs (AMD EPYC).", "r²SCAN+rVV10 relaxation in VASP, 6 runs (97 to 102 atoms): 197 to 523 s each on 16 vCPUs (AMD EPYC, Intel Xeon).", "r²SCAN response to a field in VASP, 4 runs (97 to 102 atoms): 548 to 1,116 s each on 16 vCPUs (AMD EPYC, Intel Xeon).", "r²SCAN+rVV10 force constants in VASP, 4 runs (97 to 102 atoms): 427 to 560 s each on 16 vCPUs (AMD EPYC, Intel Xeon).", "r²SCAN+rVV10 elastic constants in VASP, 6 runs (97 to 102 atoms): 579 to 969 s each on 16 vCPUs (AMD EPYC).", "HSE06 levels in VASP, 4 runs (97 to 102 atoms): 97 to 177 s each on 16 vCPUs (AMD EPYC).", "r²SCAN optical spectrum in VASP, 4 runs (97 to 102 atoms): 343 to 594 s each on 16 vCPUs (AMD EPYC, Intel Xeon)."]}